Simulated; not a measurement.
{"formula": "Ca6MgNi", "space_group": "R-3m", "property": "orbital make-up of the electronic states", "method": {"name": "r²SCAN, with Löwdin's projections of the states", "program": "our DFT code", "known_error": "In our tests on 61 crystals, our DFT code and VASP agreed within 0.05 eV on a centre and 1 point on a share nine times in ten, but another choice of orbitals often changes a share by 10 to 60% of itself, and typically moves a centre by 0.1 eV, or by 0.3 for an early metal's d and 0.7 for a metal's p."}, "notes": ["Our DFT code projects the states on free atoms' orbitals, made orthogonal by Löwdin's method, and our own script averages over energy, so counts and shares are approximate.", "A shell's centre is the mean energy of the middle 80% of its filled states, over all its element's atoms, and its marks are the means around their 10% and 90% points. Its count includes its share of the bonds, so a formally empty shell has one too.", "Energies are from the Fermi level, and states are counted down to −12 eV. A shell may have gaps between its marks, so its centre is a mean and needn't be a level. Weight in a distant band can pull a mark far out, and the centre too.", "Densities of states are of both spins, and are converged to about 5%, except beside narrow peaks and in dips. Those at the Fermi level are averaged over about 0.1 eV, so beside a steep edge they take in its tail.", "The empty d shell of Ca is projected on for the shares, and not for the counts.", "The d shell of Ca is wide enough to take in part of the neighbours' states, so its weight at the Fermi level can be too high."], "caution": "Some of these results are doubtful; see the notes after them.", "values": {"filled_shells": {"Ni 3d": {"electrons_per_atom": 9.3, "centre_eV": -1.93, "lower_mark_eV": -2.0, "upper_mark_eV": -1.7}}, "states_at_the_fermi_level_per_eV_per_atom": 0.64, "mean_states_per_eV_per_atom_in_ranges_from_the_fermi_level": {"−1.5 to 0 eV": 0.6, "−0.3 to 0 eV": 0.66, "0 to 0.3 eV": 0.86, "0 to 1.5 eV": 1.19}, "shares_at_the_fermi_level_percent": {"Ca 3d": 55, "Ni 3d": 2, "the rest": 43}, "states_at_the_fermi_level_per_eV_per_atom_of_its_element": {"Ca 3d": 0.47, "Ni 3d": 0.13}}, "structure": {"cell": {"a": 10.354, "c": 9.501}, "sites": [["Ca", "18h", 0.1221, 0.8779, 0.6628], ["Mg", "3a", 0, 0, 0], ["Ni", "3b", 0, 0, 0.5]], "relaxed_in": "r²SCAN", "starting_structure": "a calculated one from the Alexandria database"}, "ground_state": {"method": "r²SCAN", "program": "our DFT code", "energy_above_hull_meV_per_atom": 106, "magnetic_order": "none"}, "notes_on_the_results": {"notes": ["Within 1.5 eV of the Fermi level the density of states, per eV and atom and averaged over about 0.1 eV, is highest (1.82) at +0.75 eV. Within 1.5 eV of the Fermi level it is lowest (0.51) at −1.35 eV.", "The rest of the states lies in shells that aren't named, such as most elements' outer s, or in no orbital, as between the atoms. At the Fermi level it is so large that the named shells are a poor description. Most metals' empty p shells aren't projected on, so their neighbours' counts and shares take in part of that weight."]}, "run_times": {"this_property": ["Our DFT code, r²SCAN single point with density of states, 2 runs (8 atoms, 6×6×6 k-mesh, 10×10×10 k-mesh for the density of states): 11 to 21 s each on 16 vCPUs.", "Of these, the runs added for the analysis of the shells (methods run: r²SCAN) used 2.9 vCPU-minutes.", "Of these, the runs added for the analysis of the Fermi level (methods run: r²SCAN) used 5.6 vCPU-minutes.", "A calculation may also rest on runs that weren't added for it."]}}